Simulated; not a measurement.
{"material": "amorphous Sc₂O₃ on monolayer MoSe₂", "family": "amorphous insulators on monolayer channels", "design": {"channel": "MoSe2", "host": "Sc", "guest": null, "share": 0.5, "nitrogen": 0}, "what": "one periodic stack of amorphous Sc₂O₃ and monolayer MoSe₂, with two interfaces", "formula": "Mo12Sc50H8O79Se24", "method": "A stack is periodic, with one perfect trigonal prismatic sheet of 12 formula units between the two faces of a film of the insulator. The film was melted and quenched alone by the learned potential PET-MAD, with every mass set to 25 u, and four hydrogens on each face, which extra anions balance (two H₂O in an oxide). Restraints kept it within 21 Å, the anions apart, and each hydrogen on an anion near its face. That potential, with D3's dispersion, laid the sheet on the film and set the stack's height. Then r²SCAN+rVV10 relaxed its atoms for up to about eight steps at Γ, and r²SCAN at one other k-point lined up the sheet and the film's middle by the potentials at their atoms. The insulator's edges are medians over 6 cells of the glass alone, which PET-MAD quenched and r²SCAN relaxed. They are from PBE0 with 1/ε∞ of exact exchange, in one snapshot of PET-MAD's zero-point and 300 K vibrations. The sheet is cut from the 2H crystal, as r²SCAN+rVV10 relaxes that. Its edges are the free sheet's in HSE06, each moved as spin–orbit coupling moves r²SCAN's. The code is our DFT code, but for the crystal, the spin–orbit shifts and the glass's ε∞, which are VASP's.", "check_against_measurements": {"summary": "This method failed its check, against 20 barriers for holes by photoemission on MoS₂ and WS₂ of one or more layers. A change of insulator was 1.31 eV off (root mean square), where 0.5 was allowed and predicting no change gives 1.28. The values were 1.0 eV off, and the worst, one each of TiO₂ and ZnO, 2.5 eV. Three changes of channel on silica were 0.95 eV off, against 0.57. Six conduction edges by internal photoemission were from 0.4 eV too low to 1.4 eV too high. These figures are from before hydrogen was tethered to the anions in the melt. The channel's gap, which the barrier for electrons subtracts, is unchecked, as are the density, the permittivity and the bonds.", "properties": {}}, "caveats": ["The barriers rest on the dipoles of the film's faces, which the potential and the assumed amount of hydrogen set, and the standard errors leave that out. The potential feels no long-range field, and nothing keeps a film unpolarised. So a stack's barriers are for the film's middle, between faces whose own can differ by 2 eV. An insulator that is grown on a sheet may meet it quite differently, and its screening of the sheet's gap isn't included.", "A stack has a gap if r²SCAN gives it over 0.3 eV at its one k-point. The others are averaged in, and the mean is unsound if they are the majority.", "By our own rule, a cell is partly crystallised if its cations' strongest Bragg peak is over half a perfect crystal's. Glassy ones have 0.15 to 0.4 of it, and some lie between.", "The hybrid's gaps of these glasses can miss those of real films by about 2 eV either way. Silica's is 9.9 eV against a measured 8.9 (Afanas'ev and Stesmans, 2000).", "The quick quench leaves defects in some films, such as molecules of water, or silicon with under four anions."], "this_stack": {"electron_barrier_ev": 2.924, "hole_barrier_ev": 1.054, "r2scan_gap_at_one_k_point_ev": 1.839}, "mean_of_all_stacks": {"electron_barrier_ev": 2.256, "hole_barrier_ev": 1.722, "percent_with_a_gap": 100.0}, "partly_crystallised": false, "strongest_bragg_peak_of_the_cations": 0.418, "closest_pair_across_without_hydrogen": {"atoms": "Se–O", "angstrom": 3.14}, "hydrogens_on_no_anion": 0, "quench_ps": 14.4, "structure_from_learned_potential": {"lattice_angstrom": [[11.46, 0.0, 0.0], [-5.73, 9.924, 0.0], [0.0, 0.0, 24.039]], "sites_fractional": [["Mo", 0.1742, 0.6523, 0.0679], ["Se", 0.8419, 0.3204, 0.0007], ["Se", 0.8409, 0.3181, 0.1379], ["Mo", 0.3421, 0.9883, 0.0671], ["Se", 0.005, 0.6502, 0.0016], ["Se", 0.0095, 0.6545, 0.1379], ["Mo", 0.1754, 0.1548, 0.0684], ["Se", 0.8422, 0.8198, 0.9988], ["Se", 0.8419, 0.8215, 0.1372], ["Mo", 0.3424, 0.4869, 0.0682], ["Se", 0.0093, 0.1546, 0.9993], ["Se", 0.0073, 0.1524, 0.1368], ["Mo", 0.5101, 0.8205, 0.0663], ["Se", 0.175, 0.4863, 0.9991], ["Se", 0.1755, 0.4872, 0.1364], ["Mo", 0.5083, 0.3203, 0.0689], ["Se", 0.1738, 0.9869, 0.9993], ["Se", 0.1755, 0.9878, 0.1366], ["Mo", 0.6758, 0.6544, 0.0684], ["Se", 0.3424, 0.3206, 0.9995], ["Se", 0.342, 0.3209, 0.1376], ["Mo", 0.8418, 0.9871, 0.0676], ["Se", 0.509, 0.6522, 0.9986], ["Se", 0.5096, 0.6551, 0.1361], ["Mo", 0.6744, 0.1527, 0.0682], ["Se", 0.3402, 0.8195, 0.998], ["Se", 0.3437, 0.8208, 0.1339], ["Mo", 0.8403, 0.4857, 0.0702], ["Se", 0.5093, 0.1553, 0.999], ["Se", 0.5076, 0.1523, 0.137], ["Mo", 0.0078, 0.8202, 0.0687], ["Se", 0.6748, 0.4868, 0.0008], ["Se", 0.674, 0.4877, 0.1381], ["Mo", 0.0086, 0.3197, 0.0685], ["Se", 0.6764, 0.9883, 0.9979], ["Se", 0.6743, 0.9856, 0.1363], ["O", 0.3368, 0.8232, 0.4778], ["Sc", 0.3301, 0.3899, 0.7481], ["Sc", 0.1155, 0.2733, 0.5062], ["Sc", 0.9856, 0.4973, 0.5958], ["O", 0.2172, 0.9486, 0.3924], ["O", 0.6913, 0.0849, 0.5302], ["O", 0.5385, 0.1985, 0.6215], ["Sc", 0.1751, 0.7617, 0.8177], ["O", 0.0358, 0.6874, 0.3188], ["O", 0.7551, 0.3238, 0.7211], ["O", 0.0674, 0.3657, 0.5786], ["Sc", 0.4784, 0.3429, 0.5021], ["Sc", 0.6671, 0.2496, 0.5435], ["O", 0.4657, 0.1582, 0.5201], ["Sc", 0.0684, 0.4773, 0.7692], ["O", 0.9777, 0.9338, 0.3644], ["O", 0.4771, 0.5763, 0.766], ["Sc", 0.1345, 0.7457, 0.5085], ["O", 0.3149, 0.358, 0.4931], ["O", 0.3642, 0.8893, 0.7894], ["O", 0.0976, 0.9927, 0.7021], ["Sc", 0.2805, 0.6805, 0.4163], ["O", 0.5751, 0.8671, 0.8278], ["Sc", 0.3389, 0.4476, 0.4206], ["Sc", 0.6632, 0.6259, 0.7291], ["O", 0.8433, 0.5746, 0.3994], ["O", 0.9411, 0.0376, 0.7965], ["Sc", 0.3201, 0.3153, 0.2953], ["O", 0.1062, 0.1095, 0.4596], ["O", 0.5241, 0.0986, 0.3209], ["O", 0.2841, 0.5885, 0.6258], ["O", 0.7723, 0.078, 0.3684], ["Sc", 0.669, 0.165, 0.6702], ["Sc", 0.7891, 0.9078, 0.3742], ["Sc", 0.3268, 0.9922, 0.3185], ["O", 0.2612, 0.8701, 0.251], ["O", 0.2732, 0.1311, 0.3059], ["O", 0.5077, 0.1078, 0.7278], ["O", 0.5436, 0.0407, 0.4276], ["O", 0.2775, 0.1562, 0.6134], ["Sc", 0.5907, 0.3071, 0.7585], ["Sc", 0.0903, 0.3751, 0.3288], ["Sc", 0.9808, 0.4335, 0.4505], ["O", 0.9267, 0.3027, 0.8061], ["O", 0.681, 0.3968, 0.3309], ["O", 0.4639, 0.801, 0.6999], ["Sc", 0.1547, 0.091, 0.3828], ["O", 0.0243, 0.4749, 0.2669], ["O", 0.1491, 0.9123, 0.7933], ["Sc", 0.4263, 0.729, 0.7786], ["O", 0.9586, 0.5377, 0.5159], ["Sc", 0.0838, 0.0812, 0.6336], ["O", 0.0341, 0.4916, 0.6855], ["O", 0.7391, 0.2967, 0.4523], ["Sc", 0.8546, 0.604, 0.8401], ["O", 0.6311, 0.4622, 0.6793], ["Sc", 0.5243, 0.8935, 0.5171], ["O", 0.6247, 0.6876, 0.646], ["O", 0.2532, 0.9024, 0.6671], ["O", 0.4326, 0.9103, 0.5858], ["Sc", 0.0142, 0.7724, 0.3898], ["O", 0.8355, 0.7697, 0.834], ["O", 0.728, 0.7206, 0.397], ["Sc", 0.8755, 0.1676, 0.5833], ["O", 0.4457, 0.6515, 0.4127], ["O", 0.2363, 0.5586, 0.3394], ["Sc", 0.5699, 0.9675, 0.3527], ["O", 0.3303, 0.4046, 0.667], ["O", 0.1407, 0.3528, 0.7465], ["Sc", 0.1463, 0.3986, 0.6563], ["O", 0.9396, 0.2498, 0.4813], ["O", 0.694, 0.905, 0.4542], ["Sc", 0.6455, 0.5351, 0.3705], ["O", 0.0097, 0.1068, 0.5577], ["Sc", 0.1988, 0.6826, 0.2869], ["O", 0.9434, 0.3809, 0.3691], ["Sc", 0.3163, 0.7733, 0.6394], ["O", 0.2167, 0.9542, 0.5216], ["Sc", 0.9307, 0.1682, 0.7479], ["O", 0.7393, 0.8268, 0.742], ["Sc", 0.6002, 0.2372, 0.3871], ["O", 0.002, 0.8941, 0.5974], ["O", 0.0496, 0.7223, 0.8837], ["O", 0.8107, 0.3, 0.6044], ["O", 0.6821, 0.4307, 0.5351], ["O", 0.7255, 0.035, 0.6332], ["O", 0.4307, 0.2148, 0.4181], ["O", 0.8941, 0.7216, 0.7126], ["O", 0.7118, 0.5069, 0.78], ["O", 0.1006, 0.6559, 0.4288], ["O", 0.7413, 0.6822, 0.527], ["O", 0.4681, 0.4929, 0.3274], ["O", 0.236, 0.6192, 0.8039], ["O", 0.1334, 0.7081, 0.5929], ["Sc", 0.7584, 0.1205, 0.4498], ["Sc", 0.8534, 0.5218, 0.7092], ["Sc", 0.6216, 0.7064, 0.4704], ["O", 0.2053, 0.2949, 0.3627], ["Sc", 0.9753, 0.8872, 0.7645], ["Sc", 0.038, 0.9581, 0.5156], ["Sc", 0.6567, 0.8759, 0.6794], ["O", 0.3889, 0.2508, 0.7391], ["O", 0.5058, 0.7154, 0.5356], ["O", 0.3594, 0.6665, 0.2479], ["Sc", 0.758, 0.8884, 0.8203], ["O", 0.6227, 0.8338, 0.3208], ["Sc", 0.5631, 0.03, 0.7916], ["O", 0.4924, 0.4438, 0.5805], ["Sc", 0.7007, 0.5702, 0.5985], ["Sc", 0.3634, 0.0261, 0.4565], ["O", 0.1679, 0.3261, 0.2571], ["Sc", 0.4475, 0.5882, 0.6018], ["Sc", 0.2929, 0.0186, 0.7352], ["O", 0.3582, 0.8163, 0.3451], ["O", 0.557, 0.4927, 0.4444], ["O", 0.1779, 0.4661, 0.4477], ["Sc", 0.0397, 0.7901, 0.6481], ["Sc", 0.4518, 0.665, 0.323], ["O", 0.9903, 0.6006, 0.784], ["Sc", 0.4446, 0.3139, 0.6463], ["O", 0.774, 0.4339, 0.8839], ["O", 0.9837, 0.7809, 0.4759], ["O", 0.6052, 0.2084, 0.8292], ["Sc", 0.8153, 0.5819, 0.4836], ["Sc", 0.3585, 0.0422, 0.5887], ["O", 0.7233, 0.0613, 0.742], ["O", 0.9952, 0.1864, 0.6651], ["O", 0.8793, 0.5852, 0.6265], ["Sc", 0.8849, 0.4935, 0.3305], ["H", 0.1706, 0.3662, 0.2215], ["H", 0.2612, 0.9005, 0.2137], ["H", 0.4142, 0.7322, 0.2204], ["H", 0.0006, 0.4426, 0.2293], ["H", 0.811, 0.4204, 0.9176], ["H", 0.0572, 0.798, 0.9042], ["H", 0.6593, 0.2777, 0.8575], ["H", 0.8419, 0.296, 0.8158]]}, "structure_after_r2scan": {"lattice_angstrom": [[11.46, 0.0, 0.0], [-5.73, 9.924, 0.0], [0.0, 0.0, 24.039]], "sites_fractional": [["Mo", 0.0982, 0.5748, 0.0656], ["Se", 0.7643, 0.2408, 0.9967], ["Se", 0.7643, 0.2399, 0.1354], ["Mo", 0.2652, 0.9079, 0.0656], ["Se", 0.9316, 0.5747, 0.9981], ["Se", 0.9316, 0.5742, 0.1357], ["Mo", 0.0979, 0.0754, 0.0663], ["Se", 0.7652, 0.7406, 0.9968], ["Se", 0.7639, 0.7401, 0.1354], ["Mo", 0.2656, 0.4072, 0.0654], ["Se", 0.931, 0.0737, 0.9966], ["Se", 0.9308, 0.0741, 0.1354], ["Mo", 0.4311, 0.7399, 0.0656], ["Se", 0.0975, 0.407, 0.9965], ["Se", 0.0979, 0.4071, 0.1336], ["Mo", 0.4317, 0.2404, 0.0657], ["Se", 0.0976, 0.9089, 0.9977], ["Se", 0.0986, 0.9084, 0.1351], ["Mo", 0.5982, 0.5734, 0.0657], ["Se", 0.2649, 0.2403, 0.9965], ["Se", 0.2661, 0.2413, 0.1351], ["Mo", 0.7649, 0.9072, 0.0661], ["Se", 0.432, 0.5738, 0.9962], ["Se", 0.4318, 0.5729, 0.1345], ["Mo", 0.5979, 0.074, 0.0658], ["Se", 0.2648, 0.7409, 0.9961], ["Se", 0.2642, 0.7408, 0.134], ["Mo", 0.7646, 0.4071, 0.0665], ["Se", 0.4317, 0.074, 0.9962], ["Se", 0.4316, 0.0741, 0.1349], ["Mo", 0.9311, 0.7408, 0.0666], ["Se", 0.5988, 0.4068, 0.9966], ["Se", 0.5975, 0.4069, 0.1353], ["Mo", 0.9301, 0.2395, 0.0658], ["Se", 0.5983, 0.9072, 0.9967], ["Se", 0.5978, 0.9071, 0.1349], ["O", 0.3613, 0.847, 0.4783], ["Sc", 0.347, 0.4079, 0.7485], ["Sc", 0.136, 0.2951, 0.5069], ["Sc", 0.0062, 0.5183, 0.5953], ["O", 0.2412, 0.9701, 0.3925], ["O", 0.7149, 0.1087, 0.5308], ["O", 0.5597, 0.2196, 0.622], ["Sc", 0.1891, 0.7775, 0.8199], ["O", 0.0588, 0.7102, 0.318], ["O", 0.7726, 0.3425, 0.7236], ["O", 0.0881, 0.3873, 0.5792], ["Sc", 0.5001, 0.3659, 0.5028], ["Sc", 0.6878, 0.2717, 0.545], ["O", 0.4871, 0.1806, 0.5206], ["Sc", 0.0831, 0.4949, 0.7698], ["O", 0.0031, 0.9575, 0.3645], ["O", 0.493, 0.5952, 0.7653], ["Sc", 0.1575, 0.7679, 0.5089], ["O", 0.3376, 0.3843, 0.4945], ["O", 0.3788, 0.907, 0.7918], ["O", 0.1178, 0.0126, 0.7031], ["Sc", 0.3048, 0.7046, 0.4165], ["O", 0.5924, 0.8836, 0.8279], ["Sc", 0.3617, 0.4708, 0.4214], ["Sc", 0.6789, 0.6443, 0.7286], ["O", 0.8683, 0.5954, 0.3991], ["O", 0.9597, 0.0568, 0.7967], ["Sc", 0.3459, 0.3382, 0.297], ["O", 0.1309, 0.1323, 0.4605], ["O", 0.5493, 0.1215, 0.3208], ["O", 0.3049, 0.6093, 0.6286], ["O", 0.7975, 0.1007, 0.3693], ["Sc", 0.6874, 0.1852, 0.6714], ["Sc", 0.8137, 0.9301, 0.376], ["Sc", 0.352, 0.0146, 0.3186], ["O", 0.2764, 0.8924, 0.2493], ["O", 0.2975, 0.153, 0.3061], ["O", 0.5246, 0.1255, 0.7287], ["O", 0.567, 0.0643, 0.4275], ["O", 0.2987, 0.1746, 0.6153], ["Sc", 0.6079, 0.3246, 0.7612], ["Sc", 0.1158, 0.3996, 0.3295], ["Sc", 0.0028, 0.4583, 0.4493], ["O", 0.9426, 0.3193, 0.8073], ["O", 0.7019, 0.4195, 0.331], ["O", 0.4832, 0.8254, 0.7028], ["Sc", 0.1807, 0.1142, 0.3838], ["O", 0.0523, 0.5, 0.2664], ["O", 0.1631, 0.9268, 0.7947], ["Sc", 0.4414, 0.7455, 0.78], ["O", 0.9804, 0.5606, 0.5155], ["Sc", 0.1054, 0.1029, 0.6346], ["O", 0.0515, 0.5111, 0.6861], ["O", 0.7615, 0.3197, 0.4517], ["Sc", 0.8678, 0.6211, 0.8393], ["O", 0.6532, 0.4824, 0.679], ["Sc", 0.5474, 0.9159, 0.5186], ["O", 0.6402, 0.7063, 0.6468], ["O", 0.2721, 0.9208, 0.6684], ["O", 0.4544, 0.9318, 0.587], ["Sc", 0.0372, 0.7953, 0.39], ["O", 0.8541, 0.7895, 0.8355], ["O", 0.7577, 0.7441, 0.4003], ["Sc", 0.8951, 0.187, 0.5853], ["O", 0.47, 0.6749, 0.4125], ["O", 0.2614, 0.5834, 0.3394], ["Sc", 0.5959, 0.9912, 0.3533], ["O", 0.3473, 0.421, 0.6673], ["O", 0.1578, 0.3723, 0.7469], ["Sc", 0.1654, 0.4201, 0.6573], ["O", 0.9638, 0.2749, 0.4798], ["O", 0.7144, 0.9273, 0.4548], ["Sc", 0.6703, 0.5597, 0.3709], ["O", 0.0312, 0.1288, 0.5582], ["Sc", 0.223, 0.7066, 0.2877], ["O", 0.9675, 0.4065, 0.3677], ["Sc", 0.3371, 0.7947, 0.6407], ["O", 0.2396, 0.9758, 0.522], ["Sc", 0.9495, 0.1873, 0.7482], ["O", 0.7602, 0.8456, 0.7422], ["Sc", 0.6216, 0.2597, 0.3872], ["O", 0.0259, 0.917, 0.5978], ["O", 0.0593, 0.732, 0.8867], ["O", 0.8316, 0.3212, 0.6057], ["O", 0.7038, 0.4529, 0.5351], ["O", 0.7425, 0.0544, 0.6342], ["O", 0.45, 0.2355, 0.4178], ["O", 0.9121, 0.7396, 0.7129], ["O", 0.7245, 0.5251, 0.7807], ["O", 0.1251, 0.6805, 0.4286], ["O", 0.763, 0.7046, 0.5277], ["O", 0.4934, 0.5172, 0.3273], ["O", 0.2502, 0.637, 0.8046], ["O", 0.1549, 0.7285, 0.5933], ["Sc", 0.7815, 0.1446, 0.4504], ["Sc", 0.8704, 0.5399, 0.7084], ["Sc", 0.6431, 0.7287, 0.4712], ["O", 0.2309, 0.3184, 0.3632], ["Sc", 0.992, 0.9055, 0.7642], ["Sc", 0.0613, 0.9805, 0.5164], ["Sc", 0.6741, 0.896, 0.6811], ["O", 0.4081, 0.271, 0.7402], ["O", 0.5261, 0.7358, 0.5361], ["O", 0.386, 0.695, 0.2472], ["Sc", 0.7765, 0.9082, 0.8198], ["O", 0.6475, 0.8549, 0.3226], ["Sc", 0.5789, 0.0452, 0.792], ["O", 0.5132, 0.4631, 0.5813], ["Sc", 0.7212, 0.5911, 0.5984], ["Sc", 0.3859, 0.0473, 0.4571], ["O", 0.1983, 0.355, 0.2574], ["Sc", 0.4652, 0.606, 0.6017], ["Sc", 0.3097, 0.0351, 0.7369], ["O", 0.3834, 0.8406, 0.3443], ["O", 0.5794, 0.5147, 0.4444], ["O", 0.2008, 0.4906, 0.4458], ["Sc", 0.0601, 0.8098, 0.6483], ["Sc", 0.4755, 0.6874, 0.3231], ["O", 0.0042, 0.6174, 0.7848], ["Sc", 0.4652, 0.3339, 0.6473], ["O", 0.7822, 0.4511, 0.8855], ["O", 0.007, 0.8035, 0.476], ["O", 0.622, 0.2232, 0.8311], ["Sc", 0.837, 0.6057, 0.4834], ["Sc", 0.3795, 0.0629, 0.5891], ["O", 0.7419, 0.0796, 0.743], ["O", 0.0127, 0.2056, 0.6654], ["O", 0.9002, 0.6063, 0.6263], ["Sc", 0.9062, 0.5159, 0.3288], ["H", 0.202, 0.3997, 0.2228], ["H", 0.2022, 0.8983, 0.2332], ["H", 0.4442, 0.7675, 0.2226], ["H", 0.0386, 0.4664, 0.2288], ["H", 0.835, 0.4368, 0.9129], ["H", 0.0603, 0.8112, 0.9009], ["H", 0.6766, 0.2941, 0.8588], ["H", 0.8549, 0.3101, 0.8127]]}, "definitions": "The barrier for holes is the channel's valence edge less the insulator's, and that for electrons is the insulator's conduction edge less the channel's. By our own rule, the glass's valence edge passes over one filled level for every 20 anions, which in oxides usually puts it 0.2 to 0.7 eV under the highest, and with nitrogen can put it further. Its conduction edge passes over up to as many empty levels that are spread over fewer than ten atoms.", "run_times": ["r²SCAN and HSE06 on the channel in our DFT code, 2 runs (3 to 12 atoms): 10 to 58 s each on 16 vCPUs (AMD EPYC).", "melt, quench and vibrations of the glass with PET-MAD, 6 runs (105 atoms): 959 to 2,937 s each on 4 vCPUs (AMD EPYC, Intel Xeon).", "r²SCAN relaxation of the glass in our DFT code, 6 runs (105 atoms): 75 to 466 s each on 16 vCPUs (AMD EPYC, Intel Xeon).", "levels of the glass in our DFT code, once with HSE06 and twice with dielectric-dependent PBE0, 6 runs (105 atoms): 253 to 497 s each on 16 vCPUs (AMD EPYC).", "melt and quench of the film with PET-MAD, 16 runs (137 atoms): 1,564 to 3,142 s each on 4 vCPUs (AMD EPYC).", "relaxation of the sheet on the film with PET-MAD and D3, 16 runs (173 atoms): 269 to 439 s each on 4 vCPUs (AMD EPYC, Intel Xeon).", "r²SCAN+rVV10 relaxation of the stack in our DFT code, 16 runs (173 atoms): 77 to 180 s each on 16 vCPUs (AMD EPYC, Intel Xeon)."]}